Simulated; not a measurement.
{"formula": "ZnGa2S4", "space_group": "R-3m", "property": "relaxed structure and formation energy", "method": {"name": "r²SCAN+rVV10", "program": "dft", "known_error": "On layered crystals in our tests, it missed measured formation enthalpies by 0.08 eV per atom and volumes by 1.9% on average. Its competing phases and elements may have used any of our builds. Put on one zero, their energies agreed within 0.13 meV per atom in nine of ten, but about one magnetic run in fifty ended in another state."}, "notes": ["The hull is built from a list of measured and predicted phases of these elements, in the same method. Most of those were relaxed by a learned potential and then loosely by DFT, which in a few left the potential's cell as it was.", "A label such as S1 counts that element's sites, in the structure's order.", "The formation energy is relative to hcp Zn, α-Ga and orthorhombic S₈.", "The gap in r²SCAN+rVV10 is typically 20 to 30% too narrow, by our tests."], "structure": {"cell": {"a": 3.662, "c": 36.415}, "sites": [["Zn", "3a", 0, 0, 0], ["Ga", "6c", 0, 0, 0.2378], ["S", "6c", 0, 0, 0.1231], ["S", "6c", 0, 0, 0.2979]], "relaxed_in": "r²SCAN+rVV10", "before_relaxation": {"source": "a calculated one from the Alexandria database", "space_group": "R-3m", "cell": {"a": 3.715, "c": 38.739}, "sites": [["Zn", "3a", 0, 0, 0], ["Ga", "6c", 0, 0, 0.2429], ["S", "6c", 0, 0, 0.1167], ["S", "6c", 0, 0, 0.3]]}}, "values": {"formation_energy_eV_per_atom": -0.81, "energy_above_hull_meV_per_atom": 83, "cohesive_energy_eV_per_atom": 3.67, "band_gap_eV": 1.55, "gap_is_direct": false, "least_direct_gap_eV": 1.67, "density_g_per_cm3": 3.92, "volume_Å3_per_atom": 20.14, "magnetic_order": "none", "dimensions_of_bonding": 2, "is_polar": false, "nearest_neighbours_Å": {"Ga–S": 2.19, "Zn–S": 2.48}, "neighbours": {"Zn": "6 S at 2.48 Å [ZnS₆ octahedron, angles 85 to 95°]", "Ga": "4 S (1 at 2.19 and 3 at 2.34 Å) [GaS₄ tetrahedron, angles 103 to 115°]", "S1": "3 Ga at 2.34 Å", "S2": "1 Ga at 2.19 Å and 3 Zn at 2.48 Å"}, "shortest_distances_of_other_pairs_Å": {"Zn–Zn": 3.66, "Ga–Ga": 3.66}, "lowest_mixture_of_other_formulas": [{"formula": "Ga2S3", "space_group": "Cc", "share_of_atoms": 0.714, "formation_energy_eV_per_atom": -0.816, "structure_is_from": "the Materials Project"}, {"formula": "ZnS", "space_group": "F-43m", "share_of_atoms": 0.286, "formation_energy_eV_per_atom": -0.973, "structure_is_from": "the Materials Project"}], "energy_above_that_mixture_meV_per_atom": 51}, "measured": ["Measured on ZnGa2S4 (thiogallate, I-4): density 3.8 g/cm³.", "Measured on ZnGa2S4 (phase not stated): density 3.8 g/cm³ (defect chalcopyrite structure uncertain).", "Measured on ZnGa2S4 (defect chalcopyrite (uncertain)): density 3.8 g/cm³."], "notes_on_the_results": {"notes": ["DFT reaches this structure both by itself and after a learned potential has taken the relaxation's first steps. No distortion of lower symmetry was looked for, except any that an order of spins or orbitals brings, so the crystal may be unstable against one.", "Through its 6 S, Zn shares edges with 6 Zn, and corners with 6 Ga. Through its 4 S, Ga shares corners with 3 Zn and 6 Ga (Ga–S–Ga 103°).", "The strongest bonds, judged by their lengths, form layers, and the shortest contact between those is S–S at 3.81 Å.", "The crystal lies 83 meV per atom above another structure of this formula, one from the Materials Project in space group I-4. That structure has a formation energy of −0.893 eV per atom and 20.6 Å³ per atom, and is listed with 7 atoms in its primitive cell. On its own mesh of k-points, that structure's gap is 3.0 eV in r²SCAN+rVV10. The Materials Project or the COD lists a sample in that space group.", "No moments survive from a start with parallel spins.", "The band gap is indirect, from a point near k = (0, 0.17, 1) to Γ. The least direct gap lies at Γ. Here k is in the reciprocal axes of the conventional cell."]}, "run_times": {"relaxation_and_ground_state": ["The learned potential PET-MAD, first guess at the structure, which DFT may not use (7 atoms): 11 s on 4 vCPUs (AMD EPYC).", "r²SCAN+rVV10 single point, 2 runs (7 atoms, 100 k-points, spin-polarised): 10 s each on 4 vCPUs (Intel Xeon).", "r²SCAN+rVV10 relaxation, 3 runs (7 atoms): from 15 s to 22 s (both of those: 49 k-points, 6 steps) on 4 vCPUs (Intel Xeon), summing to 54 s.", "r²SCAN+rVV10 relaxation (7 atoms, 289 k-points, 2 steps): 5 s on 16 vCPUs (Intel Xeon).", "r²SCAN+rVV10 single point with band energies, 2 runs (7 atoms, 100 k-points): 7 s (bands at 14 k-points) and 9 s (bands at 60 k-points) on 4 vCPUs (Intel Xeon).", "Together these used 8.1 vCPU-minutes."]}}